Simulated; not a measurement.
{"formula": "Ag3NbS4", "space_group": "P-43m", "property": "point defect", "of": {"defect": "Nb on Ag's site"}, "method": {"name": "HSE06 supercell at one k-point, with the atoms held where r²SCAN+rVV10 left them after a search in PBEsol, and corrected for its size", "program": "VASP 6.6.1, with our DFT code for the band gap and the permittivities, and pydefect 0.10.1 for the correction"}, "notes": ["Charges from +4 to −2 were calculated, in a supercell of 48 atoms whose images lie 10.4 Å apart. There, at one mean-value k-point, away from Γ, VASP relaxed 25 defect structures with PBEsol, and then, with r²SCAN+rVV10, the best at each charge that the defect held. A relaxation stops, often at its first step in the second functional, once it is predicted to gain under 4 meV more in the first or 8 meV in the second, and that gain is counted. One that runs out of steps may have up to 50 meV left. The size correction (after Kumagai and Oba) uses a static permittivity of 5.2.", "VASP then ran HSE06 on five of the defect's structures and on the perfect cell, with the atoms held. Those are the states that were stable in r²SCAN or might become so, with any other spin that lay lowest in PBEsol but that neither of the two could hold, and the hybrid hasn't tested any other charge. The valence-band top is the perfect cell's highest level, moved by r²SCAN's step from its k-point to the true top, and the gap of 2.6 eV is HSE06's by our DFT code.", "Where Nb has a partly filled d or f shell, its levels are less sure, since its structures and spins come from semilocal functionals, and a hybrid too can misplace such a shell.", "Each charge's spin was chosen at a k-point that splits degenerate levels, and in PBEsol unless another came close there, so a higher one may be the true one. Only the nearest neighbours are listed, so longer bonds may be left out.", "The remaining notes are on the crystal's structure and ground state.", "r²SCAN+rVV10 puts Cu's and Ag's filled d levels too high, so such a compound's gap is typically 0.6 to 1.1 eV too narrow, and can close."], "caution": "Some of these results are doubtful; see the notes after them.", "values": {"host_band_gap_eV": 2.56, "stable_charges": [1, 0, -1], "transition_levels": [{"charges": "+1/0", "above_valence_band_eV": 0.81, "below_conduction_band_eV": 1.75}, {"charges": "0/-1", "above_valence_band_eV": 2.29, "below_conduction_band_eV": 0.27}]}, "structure": {"cell": {"a": 5.988}, "sites": [["Ag", "3c", 0, 0.5, 0.5], ["Nb", "1b", 0.5, 0.5, 0.5], ["S", "4e", 0.2741, 0.2741, 0.2741]], "relaxed_in": "r²SCAN+rVV10", "starting_structure": "a calculated one, made by putting other elements into a structure from the Materials Project or the Crystallography Open Database and relaxing it with the learned potential PET-OMat"}, "ground_state": {"method": "r²SCAN+rVV10", "program": "our DFT code", "energy_above_hull_meV_per_atom": 41, "magnetic_order": "none"}, "notes_on_the_results": {"notes": ["As the Fermi level rises through the gap, the defect's charge goes from +1 to 0, then −1. (+1/0) lies 0.81 eV above the valence-band top and 1.75 eV below the conduction-band bottom. (0/−1) lies 2.29 eV above the valence-band top and 0.27 eV below the conduction-band bottom.", "Counting from the valence-band top, the study from r²SCAN+rVV10's energies, in the same gap, has (+1/0) at 0.91 eV; (0/−1) at 2.15 eV.", "At a charge of +1, with one unpaired electron and 83% of the atoms' spin on three Nb, it has 4 S at 2.39 Å and 2 Nb at 3.01 Å, where Ag had 4 S at 2.52 Å and 2 Nb at 2.99 Å. At a charge of 0, it has 4 S at 2.38 Å and 2 Nb at 3.02 Å, where Ag had 4 S at 2.52 Å and 2 Nb at 2.99 Å. At a charge of −1, with one unpaired electron and 64% of the atoms' spin on one Nb, it has 4 S at 2.39 Å and 2 Nb at 3.01 Å, where Ag had 4 S at 2.52 Å and 2 Nb at 2.99 Å.", "HSE06 often makes so wide a gap too narrow, by a few tenths of an eV or, in the widest, by over 2 eV, so levels may lie further from one edge or both than is given, and one just inside the true gap may be missed."], "on_the_method": {"known_error": "This sort of defect wasn't checked systematically, but donors' levels deeper than 0.1 eV were 0.3 eV from measured ones on average, and anion vacancies' 0.5 eV."}}, "run_times": {"this_property": ["Our DFT code, r²SCAN single point, 2 runs (8 atoms): 8 s (54 k-points) and 12 s (256 k-points) on 4 vCPUs (AMD EPYC).", "Our DFT code, r²SCAN single point with band energies, 2 runs (8 atoms, 54 k-points): 11 s (bands at 19 k-points) and 13 s (bands at 13 k-points) on 4 vCPUs (AMD EPYC).", "Our DFT code, HSE06 single point with band energies (8 atoms, 54 k-points, bands at 2 k-points): 43 s on 16 vCPUs (AMD EPYC).", "Our DFT code, r²SCAN single point with band energies (8 atoms, 5×5×5 k-mesh, bands at 4 k-points): 6 s on 4 vCPUs (Intel Xeon).", "Our DFT code, r²SCAN DFPT Γ-point phonons, permittivity and Born charges with their ground state (8 atoms, 5×5×5 k-mesh, further k-points of its own for the field's response): 26 s on 16 vCPUs (AMD EPYC).", "pydefect, finite-size charge corrections, 28 runs: 2 to 4 s each on 4 vCPUs (AMD EPYC), summing to 76 s.", "Its runs, timed or not, include those on the perfect crystal, and the semilocal search for the defect's structures."]}}